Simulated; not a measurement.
{"formula": "CaZrS3", "space_group": "Pnma", "property": "lattice thermal conductivity", "of": {"temperature_K": 600}, "method": {"name": "the phonons' Boltzmann equation with three-phonon, four-phonon and isotope scattering, and wave-like tunnelling between branches, on forces from r²SCAN", "program": "The DFT code, phono3py 4.13 and FourPhonon 1.3, with our own scripts for the force constants", "known_error": "In our test of r²SCAN near 300 K on 7 crystals with such strongly damped phonons, it was typically a factor of 1.4 from the measured value, and mostly too low."}, "notes": ["The crystal is taken as perfectly ordered, and any mixing of its elements on one kind of site, as in a solid solution, would usually lower the conductivity, and greatly if their masses differ widely.", "The conductivity is a mean over directions, for the perfect lattice as it is at 0 K, whether or not that survives to this temperature.", "The force constants were fitted to the forces in 70 randomly displaced supercells, with Born charges found by perturbation theory with r²SCAN.", "The strongest bonds set the cubic forces' share, which says little of a loosely held atom.", "The carriers' medians are weighted by the heat that each mode carries, and that of the free path needn't be the product of the other two. These medians follow whichever modes still carry the heat, so more scattering can raise them.", "Branches are counted from the lowest at each wavevector.", "The phonons' mesh has 315 wavevectors, and a listed mode's share of the heat is that of all its equivalent wavevectors together. The modes nearest Γ also stand for the longer waves that the mesh misses, so their shares, and those of the lowest frequencies, depend on the mesh. The four-phonon rates are sampled at random, so the lifetime and share of a mode that is scattered mostly that way can be far off.", "Tunnelling between branches is in the conductivity, and is left out of the shares of the heat and of the medians.", "The grains' walls are taken to scatter every phonon. The values by axis within one grain have the bulk crystal's tunnelling.", "An element's sites are numbered in the order in which the structure lists them.", "Wavevectors q are in the reciprocal axes of the conventional cell.", "The remaining notes are on the crystal's structure and ground state.", "The gap in r²SCAN is typically 20 to 30% too narrow, by our tests."], "caution": "Some of these results are doubtful; see the notes after them.", "values": {"conductivity_W_per_m_K": 1.2, "conductivity_by_axis_W_per_m_K": {"a": 1.3, "b": 1.3, "c": 1.2}, "isotopically_pure_conductivity_W_per_m_K": 1.2, "conductivity_in_100_nm_grains_W_per_m_K": 1.1, "conductivity_by_axis_within_one_100_nm_grain_W_per_m_K": {"a": 1.2, "b": 1.1, "c": 1.0}, "frequency_below_which_heat_is_carried_in_100_nm_grains_cm-1": {"50%": 56, "90%": 170}, "percent_of_heat_by_the_lowest_three_branches_in_100_nm_grains": 53, "lattice_thermal_diffusivity_mm2_per_s": 0.68, "isochoric_heat_capacity_MJ_per_m3_K": 1.82, "heat_carriers": {"median_free_path_nm": 9.2, "median_speed_km_per_s": 2.7, "median_lifetime_ps": 2.6, "percent_of_heat_capacity_that_carries_half_the_heat": 0.54}, "frequency_below_which_heat_is_carried_cm-1": {"50%": 50, "90%": 159}, "percent_of_heat_by_frequency_cm-1": {"0 to 25": 13, "25 to 50": 36, "50 to 75": 22, "75 to 100": 9, "100 to 125": 5, "125 to 150": 5, "150 to 175": 4, "175 to 200": 2, "200 to 225": 2, "over 225": 4}, "percent_of_heat_by_branch": {"1": 24, "2": 19, "3": 16, "4": 11, "5": 2, "6": 1, "7 to 60": 27}, "modes_that_carry_the_most_heat": [{"branch": 3, "at": "q = (1/7, 0, 0)", "equivalent_wavevectors": 2, "frequency_cm-1": 46, "speed_km_per_s": 6.7, "lifetime_ps": 6.5, "percent_of_heat": 4.3}, {"branch": 3, "at": "q = (0, 1/5, 0)", "equivalent_wavevectors": 2, "frequency_cm-1": 44, "speed_km_per_s": 6.0, "lifetime_ps": 6.8, "percent_of_heat": 3.8}, {"branch": 3, "at": "q = (0, 0, 1/9)", "equivalent_wavevectors": 2, "frequency_cm-1": 31, "speed_km_per_s": 5.4, "lifetime_ps": 10, "percent_of_heat": 3.5}, {"branch": 1, "at": "q = (0, 0, 1/9)", "equivalent_wavevectors": 2, "frequency_cm-1": 16, "speed_km_per_s": 2.7, "lifetime_ps": 40, "percent_of_heat": 3.4}, {"branch": 4, "at": "q = (0, 1/5, 1/9)", "equivalent_wavevectors": 4, "frequency_cm-1": 51, "speed_km_per_s": 5.4, "lifetime_ps": 4.5, "percent_of_heat": 3.2}, {"branch": 1, "at": "q = (0, 1/5, 0)", "equivalent_wavevectors": 2, "frequency_cm-1": 19, "speed_km_per_s": 2.5, "lifetime_ps": 26, "percent_of_heat": 2.6}, {"branch": 1, "at": "q = (0, 1/5, 1/9)", "equivalent_wavevectors": 4, "frequency_cm-1": 30, "speed_km_per_s": 3.2, "lifetime_ps": 10, "percent_of_heat": 2.6}, {"branch": 2, "at": "q = (1/7, 0, 1/9)", "equivalent_wavevectors": 4, "frequency_cm-1": 27, "speed_km_per_s": 2.9, "lifetime_ps": 12, "percent_of_heat": 2.6}], "heat_capacity_weighted_anharmonic_linewidth_percent_of_frequency": 7.4, "cubic_forces_at_classical_thermal_displacements_percent_of_harmonic": 26, "four_phonon_percent_of_heat_carrying_phonons_scattering": 21, "tunnelling_percent_of_conductivity": 38}, "structure": {"cell": {"a": 7.056, "b": 9.623, "c": 6.556}, "sites": [["Ca", "4c", 0.0921, 0.25, 0.4671], ["Zr", "4a", 0, 0, 0], ["S", "4c", 0.4648, 0.25, 0.6253], ["S", "8d", 0.1904, 0.5635, 0.683]], "relaxed_in": "r²SCAN", "starting_structure": "a calculated one from the Materials Project"}, "ground_state": {"method": "r²SCAN", "program": "dft", "energy_above_hull_meV_per_atom": 29, "magnetic_order": "none"}, "notes_on_the_results": {"notes": ["The conductivity would be 17% higher without four-phonon scattering, and unchanged in the relaxation-time approximation.", "Our own correction for the longest sound waves, which phono3py's mesh samples poorly, gives 11% of the conductivity.", "Tunnelling isn't calculated again for the mean values without four-phonon scattering, with one isotope of each element and in grains, but is held at 0.48 W/(m K).", "By the fitted force constants, the lowest optical mode at Γ is 42 cm⁻¹, with 54% of its kinetic energy on Zr, 31% on S (28% on S2) and 15% on Ca; and the lowest mode of the waves that double the cell, at q = (0, 1/2, 0), is 40 cm⁻¹, moving the atoms mostly along c, with 48% of its kinetic energy on Zr, 36% on S (28% on S2) and 16% on Ca.", "At 600 K its phonons are strongly damped. Heat then also shifts their frequencies, which is left out, and can change the value by a third or more.", "A separate calculation of its harmonic spectrum, by frozen waves, found no imaginary mode at its own wavevectors."]}, "run_times": {"this_property": ["Drawing of randomly displaced supercells: 2 s on 4 vCPUs (AMD EPYC).", "r²SCAN single point, 74 runs: from 9 s (60 atoms, 6 k-points) to 58 s (100 atoms, 12 k-points) on 16 vCPUs (AMD EPYC), summing to 27 min.", "r²SCAN DFPT permittivity and Born charges with their ground state (20 atoms, 36 k-points, 210-point k-mesh for the density and further k-points of its own for the field's response): 2.0 min on 16 vCPUs (AMD EPYC).", "phono3py and FourPhonon, phonon Boltzmann transport with three-phonon scattering and randomly sampled four-phonon processes, after a fit of force constants to given forces (20 atoms, 315 three-phonon q-points): 4.5 min on 16 vCPUs (Intel Xeon).", "Together these used 8.9 vCPU-hours."]}}